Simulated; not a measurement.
{"formula": "Co5Ir", "space_group": "C2/m", "property": "magnetic ground state among collinear orders", "method": {"name": "r²SCAN", "program": "dft", "known_error": "On metals of V to Ni other than oxides and halides in our tests, it told rightly whether a magnet has a net moment or is an antiferromagnet in 82 of 96, made strong magnets' net moments 14% too large on average, and gave moments to 13 of 22 that have no magnetic order. Its competing phases and elements may have used any of our builds. Put on one zero, their energies agreed within 0.13 meV per atom in nine of ten, but about one magnetic run in fifty ended in another state."}, "notes": ["The moments are spins alone, and a site's is that within a sphere whose radius is about 0.4 of its atom's shortest bond.", "A label such as Co1 counts that element's sites, in the structure's order.", "The values with spin–orbit coupling rest on a further run, with no atom moved and the spins started along c. All the others leave it out.", "Moments that are too large can reverse the polarisation's sign, as they do in iron.", "r²SCAN puts the magnetic metals Cr, Fe and Co too low in energy beside many of their compounds, so one that has been made can seem unstable, most of all where that element is among its competing phases.", "In our tests r²SCAN made most magnetic metals' net moments too large, a few by over half. A weak moment can be several times too large, and even a large one may not be real.", "The magnetic orders were compared without spin–orbit coupling, which is strong on Ir, and can change which is lowest."], "caution": "Some of these results are doubtful; see the notes after them.", "values": {"magnetic_order": "ferromagnetic", "kind_of_order_is_decided_in_this_method": true, "net_moment_μB_per_formula_unit": 10.5, "magnetisation_T": 1.75, "site_moments_μB": {"Co1": 2.03, "Co2": 2.02, "Co3": 2.05, "Ir": 0.84}, "spin_polarisation_at_fermi_level_percent": -62, "with_spin_orbit": {"sizes_of_spin_moments_μB": {"Co": 2.02, "Ir": 0.83}, "net_spin_moment_μB_per_formula_unit": 10.42}, "without_it_on_the_same_k_points": {"sizes_of_spin_moments_μB": {"Co": 2.03, "Ir": 0.85}, "net_spin_moment_μB_per_formula_unit": 10.47}, "list_of_orders": [{"order": "parallel spins", "energy_meV_per_magnetic_atom": 0}, {"order": "spins opposed in none of the Co2–Co3 pairs at 2.47 Å, none of the Co2–Co2 pairs at 2.50 Å, all of the Co1–Co3 pairs at 2.53 Å and none of the Co2–Co3 pairs at 2.56 Å", "energy_meV_per_magnetic_atom": 188}, {"order": "spins opposed in none of the Co2–Co3 pairs at 2.47 Å, half of the Co2–Co2 pairs at 2.50 Å, half of the Co1–Co3 pairs at 2.53 Å and none of the Co2–Co3 pairs at 2.56 Å (0.3 μB on Ir)", "energy_meV_per_magnetic_atom": 197}, {"order": "spins opposed in all of the Co2–Co3 pairs at 2.47 Å, none of the Co2–Co2 pairs at 2.50 Å, all of the Co1–Co3 pairs at 2.53 Å and all of the Co2–Co3 pairs at 2.56 Å (0.3 μB on Ir)", "energy_meV_per_magnetic_atom": 238}]}, "structure": {"cell": {"a": 8.022, "b": 3.597, "c": 5.095, "beta": 108.16}, "sites": [["Co", "2a", 0, 0, 0], ["Co", "4i", 0.3308, 0, 0.159], ["Co", "4i", 0.3339, 0, 0.6748], ["Ir", "2c", 0, 0, 0.5]], "relaxed_in": "r²SCAN", "starting_structure": "a calculated one from the Alexandria database"}, "ground_state": {"method": "r²SCAN", "program": "dft", "energy_above_hull_meV_per_atom": 17}, "notes_on_the_results": {"notes": ["By their coarse meshes of k-points, the list's energies can be several meV off.", "The polarisation is averaged over about 0.1 eV, and is negative since it favours the minority spin.", "This is the lowest state found from 28 collinear starts. The list's distances and energies, per Co, are from rougher runs with fewer k-points, on the structure relaxed from parallel spins. An order that turns over less often, as with two layers up and two down, or unevenly, as with one spin in four, lies closer to parallel spins, at +172 meV per Co with the full k-points, but isn't counted as the best other state. The list leaves out further states, from +199 up."]}}